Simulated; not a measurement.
{"formula": "Sc2RhPdAl4", "space_group": "Amm2", "property": "plasma frequency and Fermi velocity", "method": {"name": "r²SCAN", "program": "The DFT code and BoltzTraP2 26.3.1", "known_error": "In our tests on 28 metals, its plasma frequencies missed the measured ones by 13% in the median and were mostly too high, most of all in the magnets Fe and FeSn, at 1.7 and 2.6 times the measured."}, "notes": ["BoltzTraP2 interpolated the bands from 642 irreducible k-points. The sums over the Fermi surface are at 300 K, without spin–orbit coupling. The plasma frequency is Drude's, unscreened. All electrons are taken to have one mean free path λ, which isn't calculated. Correlations that make electrons heavier are left out."], "structure": {"cell": {"a": 6.844, "b": 4.164, "c": 9.62}, "sites": [["Sc", "2a", 0, 0, 0], ["Sc", "2b", 0.5, 0, 0.1416], ["Rh", "2a", 0, 0, 0.2773], ["Pd", "2b", 0.5, 0, 0.8602], ["Al", "4c", 0.1962, 0, 0.7118], ["Al", "4c", 0.2993, 0, 0.4273]], "relaxed_in": "r²SCAN", "starting_structure": "a calculated one from the Open Quantum Materials Database"}, "values": {"plasma_frequency_eV": 4.12, "rms_fermi_velocity_1e5_m_per_s": 4.35, "resistivity_times_mean_free_path_1e-16_ohm_m2": 13.5, "lowest_plasma_frequency_eV": 3.61, "highest_plasma_frequency_eV": 4.57, "resistivity_times_mean_free_path_along_best_axis_1e-16_ohm_m2": 11.9, "resistivity_times_mean_free_path_along_worst_axis_1e-16_ohm_m2": 15.4}, "ground_state": {"method": "r²SCAN", "program": "dft", "energy_above_hull_meV_per_atom": 36, "magnetic_order": "none"}, "notes_on_the_results": {"notes": ["The plasma frequency is 4.57 eV along b, 4.12 along c and 3.61 along a, with a root mean square of 4.12. On their own k-mesh, these sums have 0.59 states per eV and atom at the Fermi level.", "The resistivity times λ is 11.9 × 10⁻¹⁶ Ω m² along b, 13.7 along c and 15.4 along a, with a harmonic mean of 13.5."]}, "run_times": {"this_property": ["r²SCAN single point with band energies (8 atoms, 320 k-points, bands at 108 k-points): 25 s on 4 vCPUs (AMD EPYC).", "r²SCAN single point with band energies, 4 runs (8 atoms, 320 k-points): from 11 s (bands at 264 k-points) to 16 s (bands at 320 k-points) on 16 vCPUs (AMD EPYC), summing to 55 s.", "BoltzTraP2, band interpolation and Boltzmann transport, 3 runs (8 atoms, 5 bands): from 6 s (108 irreducible k-points) to 7 s (642 irreducible k-points) on 4 vCPUs (AMD EPYC), summing to 20 s.", "Together these used 18 vCPU-minutes."]}}